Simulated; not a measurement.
{"formula": "C6H3B3F9K3", "space_group": "P-1", "property": "Bader charges", "method": {"name": "r²SCAN+rVV10, with Bader's analysis of the density", "program": "our DFT code", "known_error": "In our tests on over 100 crystals, our DFT code's and VASP's mean charges of an element differed by 0.01 e in the median, and by about 0.3 e at most, in perchlorates, where our DFT code's match a calculation with all the electrons."}, "notes": ["Sites are numbered by element in the order of the structure's list, and are given only where an element's atoms differ by 0.05 e or more.", "A Bader charge is not an oxidation state: in a salt it's usually smaller, and in an alloy it also counts how the atoms share the space.", "Our own script averages the atoms' charges, and gives any maximum of the density on a bond between two like atoms of a non-metal or metalloid to those atoms.", "The remaining notes are on the crystal's structure and ground state.", "The gap in r²SCAN+rVV10 is typically 20 to 30% too narrow, by our tests."], "caution": "The crystal's structure or ground state is in some doubt; see the notes after the results.", "structure": {"cell": {"a": 7.207, "b": 8.777, "c": 11.027, "alpha": 68.32, "beta": 75.05, "gamma": 70.95}, "sites": [["K", "2i", 0.0401, 0.2696, 0.227], ["K", "2i", 0.2623, 0.11, 0.5965], ["K", "2i", 0.285, 0.7943, 0.0437], ["B", "2i", 0.1747, 0.2174, 0.923], ["B", "2i", 0.2022, 0.7995, 0.4394], ["B", "2i", 0.4939, 0.2915, 0.2358], ["C", "2i", 0.344, 0.3028, 0.8257], ["C", "2i", 0.3561, 0.4581, 0.8266], ["C", "2i", 0.3609, 0.6985, 0.3463], ["C", "2i", 0.3594, 0.5411, 0.3429], ["C", "2i", 0.4911, 0.2258, 0.7406], ["C", "2i", 0.5023, 0.5389, 0.7445], ["H", "2i", 0.252, 0.5144, 0.8988], ["H", "2i", 0.2442, 0.4812, 0.4091], ["H", "2i", 0.4967, 0.0982, 0.745], ["F", "2i", 0.0005, 0.3412, 0.9554], ["F", "2i", 0.0643, 0.7073, 0.5281], ["F", "2i", 0.0846, 0.9535, 0.3606], ["F", "2i", 0.1144, 0.1203, 0.8676], ["F", "2i", 0.2352, 0.1042, 0.0458], ["F", "2i", 0.2939, 0.8472, 0.5141], ["F", "2i", 0.309, 0.8113, 0.7906], ["F", "2i", 0.3891, 0.186, 0.3438], ["F", "2i", 0.4027, 0.329, 0.1235]], "relaxed_in": "r²SCAN+rVV10", "starting_structure": "a measured one from the Crystallography Open Database"}, "values": {"mean_charges_e": {"K": 0.91, "B": 2.39, "C": -0.36, "H": 0.01, "F": -0.86}, "charges_of_unlike_sites_e": {"C1": -0.62, "C2": -0.12, "C3": -0.58, "C4": -0.09, "C5": -0.13, "C6": -0.6}, "mean_basin_volumes_Å3": {"K": 19.5, "B": 1.3, "C": 11.7, "H": 6.6, "F": 15.6}}, "ground_state": {"method": "r²SCAN+rVV10", "program": "our DFT code", "energy_above_hull_meV_per_atom": 89, "magnetic_order": "none"}, "notes_on_the_results": {"notes": ["The basins leave out 3% of the cell, where the density is under 0.001 electrons per bohr³.", "The remaining notes are on the crystal's structure and ground state.", "Its volume ends 6% smaller than in the measured structure from which it began."]}, "run_times": {"this_property": ["Our DFT code, r²SCAN+rVV10 single point with Bader charges (48 atoms, 75 k-points): 44 s on 16 vCPUs (AMD EPYC)."]}}